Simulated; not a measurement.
{"formula": "Hf3Ru2Au", "space_group": "P4/mmm", "property": "Mössbauer parameters", "of": {"nucleus": "99Ru"}, "method": {"name": "r²SCAN", "program": "dft", "known_error": "In our tests its isomer shifts missed 11 measured ones by 0.06 mm/s on average, of a range of 1.9."}, "notes": ["The parameters are for atoms at rest. Velocities are for the γ ray of 89.4 keV. The coupling is eQVzz, for the excited level's tabulated quadrupole moment Q of +231 mb (Stone, IAEA, INDC(NDS)-0833, 2021).", "The isomer shift is against Ru metal, from the density at the nucleus by a straight line that is fitted to the measured shifts of 11 sites. Four of those are complex ions, which we calculated in salts of our own choice. We haven't compared this nucleus's calculated couplings with measured ones.", "Spin–orbit coupling is left out, which can move the gradients at and beside Hf and Au. In our tests it moved some heavy elements' by next to nothing, and Bi's in Bi₂Se₃ by over half."], "structure": {"cell": {"a": 3.213, "c": 10.317}, "sites": [["Hf", "1a", 0, 0, 0], ["Hf", "2g", 0, 0, 0.3164], ["Ru", "2h", 0.5, 0.5, 0.1595], ["Au", "1d", 0.5, 0.5, 0.5]], "relaxed_in": "r²SCAN", "starting_structure": "a calculated one from the Alexandria database"}, "values": {"sites": {"Ru": {"isomer_shift_mm_per_s": -0.04, "quadrupole_coupling_mm_per_s": 0.02, "Vzz_1e21_V_per_m2": 0.29, "asymmetry": 0, "Vzz_axis": "along c"}}}, "ground_state": {"method": "r²SCAN", "program": "dft", "energy_above_hull_meV_per_atom": 65, "magnetic_order": "none"}, "notes_on_the_results": {"notes": ["By Löwdin's projections, Ru's d orbitals hold 7.41 electrons, and dxy + dx²−y² − (dxz + dyz)/2 − dz² is −0.06, with z along the axis of Vzz. These counts move charge from anions to cations, so they compare only between sites with like neighbours, and to about 0.03 electron. A positive imbalance makes Vzz more positive, but uneven p orbitals, which aren't counted, often outweigh it."]}, "run_times": {"this_property": ["r²SCAN single point with electric field gradients (6 atoms, 3,888 k-points): 15 s on 16 vCPUs (AMD EPYC).", "r²SCAN single point with electric field gradients (6 atoms, 1,800 k-points): 38 s on 4 vCPUs (AMD EPYC).", "r²SCAN single point (6 atoms, 864 k-points): 20 s on 4 vCPUs (AMD EPYC).", "Together these used 7.9 vCPU-minutes."]}}